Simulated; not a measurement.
{"title": "Selective deposition: binding and first reactions of B₂H₆ [diborane] on amorphous Si₂N₂O with 1.7 NH₂, 3.4 OH and 3.4 NH per nm²", "notation": "A star marks what is bound to the surface.", "series": [{"series": "Selective deposition: B₂H₆ [diborane] on each surface", "what_changes": "the surface"}, {"series": "Selective deposition: each precursor on amorphous Si₂N₂O with 1.7 NH₂, 3.4 OH and 3.4 NH per nm²", "what_changes": "the precursor"}], "method": {"slab": "The slab was cut from a glass that learned NEP potentials quenched from the melt, and that r²SCAN+rVV10 relaxed to zero stress. Its lower part is held, and the cut bonds there are capped with H. The learned PET-MAD-S 1.6 annealed both the glass and the slab's top, and r²SCAN+rVV10 then chose among several forms. For this record DFT relaxed all but the 43 held atoms of the slab's 115 (Si₃₅N₃₈H₂₄O₁₈), in a periodic cell of 10.92 by 10.79 Å at 90° (1.18 nm²) that is 30 Å high.", "dft": "Plane-wave PAW DFT, with a cutoff of 540 eV (around which the plane waves fade out), the Γ point alone, Gaussian smearing of 0.01 eV and a dipole correction. Each gas is one molecule in a box, at the same cutoff. Structures were converged on r²SCAN+rVV10's own forces, to 0.03 eV/Å unless a doubt says otherwise, by our optimiser, in which a learned potential only chooses the next point. Each energy is then a single point with a search for lower electronic states, magnetic ones included. The values in HSE06-D3(BJ), optB88-vdW, rev-vdW-DF2 and ωB97M-V are such single points on r²SCAN+rVV10's structures, and not those methods' own minima or saddles.", "search_for_poses": "Poses of the whole molecule were proposed by the learned potential PET-MAD-S 1.6.0 and another learned potential, from 240 starts and by brief heating. DFT relaxed 6 of the lowest. The bound state is the lowest that stayed whole, of those and of the reactions' own starts, and a lower one may exist.", "search_for_reactions": "The sorts of reaction were chosen by rule, from the molecule's groups and the face's sites. Each was searched with the potential PET-MAD (PET-MAD-S 1.6, learned from r²SCAN without spin), with D3(BJ) added, from many docked starts at a few sites of each kind and from the lowest poses, by climbing from half-made bonds and by driving them. A second search with a learned potential proposed further paths. DFT followed the likeliest paths of the likeliest sorts, going by their tops and by how firmly their products are held. A product is its own path's, and a lower one may lie at another site. A saddle has a negative curvature in DFT, and was followed down on both sides. No barrier was searched for between the gas, the bound state and a path's own start. A lower path, or another reaction altogether, may exist.", "warnings": "The optimiser's points go through the program's interface for dynamics, which can warn of a trajectory's energy whenever the search jumps to an unrelated structure. A real change of electronic state at a given structure shows against its single point, and is then listed as a doubt.", "states": "All of these are r²SCAN+rVV10's, unless a key names another method. An atom's number is its place in the cell, and a bonded neighbour is any atom within about 1.3 times the sum of the covalent radii, which at a saddle can be a mere contact. Energies count from the surface before the step, with any arriving gas far away. An imaginary wavenumber is from DFT's curvature along a direction that the optimiser's model gave, so its size is a lower limit. A slab's gap and edges are those of the whole thin slab at its k-points, surface states and underside included, so they aren't the material's own. Where a molecule has no bound empty level, its LUMO is a state of its box. The dipole is the whole cell's, and is positive where its positive end is on top. Lists of vibrations hold the other atoms still, and so can give a smaller imaginary one. Positions are those of the molecule and the atoms that hold it, with the vacuum along +z."}, "known_errors": ["This method's transition states missed our check against measurements: r²SCAN+rVV10 put 18 of 19, mostly of small molecules on silicon and metals, lower against the gas than experiments do, and was off by 0.38 eV on average (76% of their mean size, or 3.7 decades in a rate at 250 °C), and rev-vdW-DF2 by 0.30 eV (59%). A second check judged r²SCAN+rVV10's mean errors by pass marks that we fixed beforehand. Its measurements are mostly of small molecules, and its desorptions mostly of weakly bound ones, near 200 K. The 55 free-energy barriers to desorption from metals were 22% off, mostly too high, which passes, but is no better than guessing one value for all (rev-vdW-DF2 was 30% off, mostly too low, and misses). Without Au and Ag r²SCAN+rVV10's error is 32%, which would miss. The 31 on bare oxides and graphite were 18% off, which passes (rev-vdW-DF2 was 29% off, and misses). The 20 prefactors of desorption were 1.5 decades off, mostly too high, which only just passes, but is no better than guessing one value for all. The 16 free-energy barriers to a first reaction on metals were 26% off, mostly too low, which misses (rev-vdW-DF2 was 26% off, mostly too low, and misses). The 14 free-energy barriers to a layer's decomposition on metals were 51% off, mostly too high, which misses, and is no better than guessing one value for all (rev-vdW-DF2 was 50% off, and misses). The worst was four times too high, in a perfect layer that left its fragments no free site, and 3 more layers gave no value. The 10 chances that a precursor reacts at a collision were 4.2 decades off, too high in 8, which misses, and is no better than guessing one value for all (rev-vdW-DF2 was 4.0 decades off, too high in 8, and misses). About half of those references are our estimates from the dose that saturates a face, whereas the calculation is for its best site. The 12 chances that H₂ or CH₄ reacts at a collision with a metal were 1.6 decades off, too high in 12, which passes (rev-vdW-DF2 was 1.0 decades off, too high in 10, and passes). The 43 full layers' densities were 27% off, which misses. On metals the outcome was right for 42 of 43 molecules that react on heating, and 18 of 27 that leave whole, which misses. Another 5 of its slowest cases hadn't ended. No rate was checked for a precursor of Mo, Ru or Hf, on a native oxide, or for any precursor on a layer.", "In r²SCAN+rVV10, 39 bound states moved by 0.02 eV on average (1% of the binding), and by 0.2 eV at most. The tops of 34 fastest reactions moved by 0.11 eV (11% of the barrier): four were lower by 0.1 to 0.5 eV, and three were higher, the worst by 0.8 and 1.2 eV. Once a slower reaction's top fell by 0.5 eV, which made it the fastest. Both searches share their potentials and their rules for sites, so they can miss the same path.", "Outside the rates, energies are electronic ones, extrapolated to no smearing, with no zero-point, thermal or entropy terms and no spin–orbit coupling. They hold for this slab and coverage, and the slab's size wasn't varied for this case.", "The face is one ideal slab, without steps, defects or impurities other than any that its description names, and it carries one such molecule in each cell.", "These are calculated steps on ideal slabs, and no forecast of whether or where a film grows, even where the methods agree. A rule that we built on such steps called 22 of 50 published cases of selective deposition rightly (44%), where always saying “no selectivity” gets 25.", "The Si₂N₂O slab isn't in its lowest form. The values here count from the slab as it was prepared, unless they say otherwise."], "doubts": ["This is one patch of 1.2 nm² of one glass, whose sites differ from each other and from other patches'. Its top has tetrahedra that share an edge, which may be unusually reactive."], "binding": {"value": {"quantity": "adsorption energy, which is negative where it binds. With its sign turned it's the barrier to desorption, if none lies in the way of adsorption", "eV": {"r²SCAN+rVV10": -0.38, "HSE06-D3(BJ)": -0.41, "optB88-vdW": -0.45, "rev-vdW-DF2": -0.35, "ωB97M-V": -0.42}, "agreement": "The slab's 5 methods with dispersion agree on the sign, and span 0.10 eV, or 26% of r²SCAN+rVV10's value."}, "relaxed_poses_above_the_lowest_in_r²SCAN+rVV10_eV": "0.00, 0.00, 0.01, 0.01, 0.02, 0.05. These are the relaxations' own energies, before any search for a lower magnetic state.", "held_by": "no bond or hydrogen bond, going by distances", "shortest_distances_Å": {"its B to the face's H": 2.68}, "states": {"the surface alone": {"bonded_neighbours_Å": {"Si72": "N83 1.71, N67 1.72, N58 1.74, N77 1.78, Si64 2.43", "H100": "N83 1.01"}, "bader_charges_e": {"Si72": 3.2, "H100": 0.41}, "gap_eV": {"r²SCAN+rVV10": 4.45, "HSE06-D3(BJ)": 5.21}, "band_edges_from_the_vacuum_eV": {"r²SCAN+rVV10": {"highest_filled": -5.58, "lowest_empty": -1.13}, "HSE06-D3(BJ)": {"highest_filled": -6.24, "lowest_empty": -1.03}}, "dipole_e_Å": -0.1}, "the free molecule": {"bonded_neighbours_Å": {"B116": "H119 1.19, H117 1.19, H122 1.31, H118 1.31, B120 1.75", "H117": "B116 1.19"}, "bader_charges_e": {"B116": 1.89, "H117": -0.61}, "homo_lumo_gap_eV": {"r²SCAN+rVV10": 6.54, "HSE06-D3(BJ)": 7.48}}, "the bound molecule": {"bonded_neighbours_Å": {"Si72": "N83 1.71, N67 1.72, N58 1.74, N77 1.78, Si64 2.43", "H100": "N83 1.01", "B116": "H119 1.19, H117 1.19, H118 1.31, H122 1.32, B120 1.74", "H117": "B116 1.19"}, "bader_charges_e": {"Si72": 3.2, "H100": 0.42, "B116": 1.9, "H117": -0.63, "sum over the atoms from the gas": -0.01}, "gap_eV": {"r²SCAN+rVV10": 4.02, "HSE06-D3(BJ)": 5.0}, "dipole_e_Å": -0.14}}, "vibrations": {"method": "r²SCAN+rVV10, harmonic, with imaginary wavenumbers written as negative", "moving_atoms": "H6B2", "zero_point_energy_less_the_reactants_eV": 0.04, "wavenumbers_per_cm": [2691, 2670, 2598, 2581, 2170, 2044, 1860, 1673, 1202, 1184, 1010, 967, 948, 924, 885, 854, 831, 392, 199, 121, 94, 86, 57, 44]}, "positions_Å": "N58 2.45 2.23 13.34; Si64 3.69 3.37 13.61; N67 4.23 -0.11 13.75; Si72 3.24 1.12 14.42; N77 4.38 2.41 14.88; N83 2.00 0.68 15.52; H100 2.21 -0.03 16.21; B116 4.28 -0.97 17.63; H117 4.42 0.01 16.96; H118 5.29 -1.79 17.43; H119 3.26 -1.58 17.62; B120 5.61 -1.42 18.66; H121 5.55 -2.38 19.36; H122 4.55 -0.67 18.89; H123 6.58 -0.74 18.63"}, "reactions": [{"sort": "exchange of its H with the face's O–H", "equation": "O–H* + B₂H₆ → O–BH₂* + BH₃* + H₂, with further changes of bonds", "reacting_bonds": {"where_the_path's_search_began": "at an OH bonded to one Si, with that group's own hydrogen", "bonds_to_form": ["H105–H118", "B116–O104"], "bonds_to_break": ["O104–H105", "B116–H118"], "bonds_free_to_break_or_stay": ["B120–H118"]}, "outcome": "Two saddles were found on the path.", "doubts": ["Some of these results are doubtful; see the notes after them."], "values": [{"quantity": "barrier, from the bound molecule to the highest saddle", "eV": {"r²SCAN+rVV10": 0.84, "HSE06-D3(BJ)": 0.86, "optB88-vdW": 0.85, "rev-vdW-DF2": 0.79, "ωB97M-V": 0.95}, "agreement": "The slab's 5 methods with dispersion span 0.16 eV, or 19% of r²SCAN+rVV10's value."}, {"quantity": "energy of the highest saddle, from the reactants apart", "eV": {"r²SCAN+rVV10": 0.46, "HSE06-D3(BJ)": 0.45, "optB88-vdW": 0.4, "rev-vdW-DF2": 0.45, "ωB97M-V": 0.53}, "agreement": "The slab's 5 methods with dispersion agree on the sign, and span 0.13 eV, or 28% of r²SCAN+rVV10's value."}, {"quantity": "energy of the path's last minimum, from the reactants apart. It lies near or above the products apart, and no barrier between the two is known", "eV": {"r²SCAN+rVV10": -0.19, "HSE06-D3(BJ)": -0.15, "optB88-vdW": -0.37, "rev-vdW-DF2": -0.2, "ωB97M-V": -0.23}, "agreement": "The slab's 5 methods with dispersion agree on the sign, and span 0.22 eV, or 116% of r²SCAN+rVV10's value."}, {"quantity": "reaction energy with the by-product in the gas, from the reactants apart", "eV": {"r²SCAN+rVV10": -0.33, "HSE06-D3(BJ)": -0.27, "optB88-vdW": -0.6, "rev-vdW-DF2": -0.42, "ωB97M-V": -0.46}, "agreement": "The slab's 5 methods with dispersion agree on the sign, and span 0.33 eV, or 100% of r²SCAN+rVV10's value."}], "notes": ["Where two minima follow each other on the path, the saddle between them wasn't located. They can differ in conformation or in bonding."], "states": [{"state": "the path's start", "is": "a minimum", "energy_eV": -0.21, "lengths_Å": {"H105–H118": 2.4, "B116–O104": 2.95, "O104–H105": 0.97, "B116–H118": 1.31, "B120–H118": 1.31}, "bonded_neighbours_Å": {"O104": "H105 0.97, Si75 1.64", "H105": "O104 0.97", "B116": "H119 1.19, H117 1.19, H118 1.31, H122 1.32, B120 1.75", "H118": "B116 1.31, B120 1.31", "B120": "H123 1.19, H121 1.19, H122 1.31, H118 1.31, B116 1.75"}, "bader_charges_e": {"O104": -1.45, "H105": 0.6, "B116": 1.9, "H118": -0.67, "B120": 1.89, "sum over the atoms from the gas": 0.02}, "gap_eV": {"r²SCAN+rVV10": 4.15, "HSE06-D3(BJ)": 5.09}, "dipole_e_Å": -0.14}, {"state": "saddle 1", "is": "a saddle", "energy_eV": 0.46, "lengths_Å": {"H105–H118": 1.96, "B116–O104": 1.68, "O104–H105": 1.0, "B116–H118": 1.65, "B120–H118": 1.22}, "angles_deg": {"O104–H105–H118": 83, "B116–H118–H105": 79, "B120–H118–H105": 132, "H105–O104–B116": 117, "H118–B116–O104": 78}, "imaginary_wavenumber_per_cm": 485, "bonded_neighbours_Å": {"O104": "H105 1.00, B116 1.68, Si75 1.69", "H105": "O104 1.00", "B116": "H117 1.20, H119 1.21, H122 1.48, O104 1.68, B120 1.90", "H118": "B120 1.22", "B120": "H121 1.20, H123 1.20, H118 1.22, H122 1.24, B116 1.90"}, "bader_charges_e": {"O104": -1.5, "H105": 0.64, "B116": 1.9, "H118": -0.59, "B120": 1.8}, "gap_eV": {"r²SCAN+rVV10": 4.52, "HSE06-D3(BJ)": 5.32}, "dipole_e_Å": -0.68}, {"state": "intermediate 1", "is": "a minimum", "energy_eV": -0.04, "lengths_Å": {"H105–H118": 2.14, "B116–O104": 1.54, "O104–H105": 1.01, "B116–H118": 2.38, "B120–H118": 1.2}}, {"state": "intermediate 2", "is": "a minimum", "energy_eV": -0.1, "lengths_Å": {"H105–H118": 3.13, "B116–O104": 1.54, "O104–H105": 1.03, "B116–H118": 3.06, "B120–H118": 1.21}, "other_bonds_since_the_reactants": "B116–B120 parted"}, {"state": "saddle 2", "is": "a saddle", "energy_eV": 0.33, "lengths_Å": {"H105–H118": 0.94, "B116–O104": 1.47, "O104–H105": 1.35, "B116–H118": 2.66, "B120–H118": 1.3}, "angles_deg": {"O104–H105–H118": 165, "B116–H118–H105": 39, "B120–H118–H105": 89, "H105–O104–B116": 92, "H118–B116–O104": 58}, "imaginary_wavenumber_per_cm": 776, "bonded_neighbours_Å": {"O104": "B116 1.47, Si75 1.67", "H105": "H118 0.94", "B116": "H119 1.20, H117 1.21, H122 1.40, O104 1.47", "H118": "H105 0.94, B120 1.30", "B120": "H121 1.19, H123 1.20, H122 1.28, H118 1.30"}, "bader_charges_e": {"O104": -1.59, "H105": 0.45, "B116": 2.03, "H118": -0.47, "B120": 1.85}, "gap_eV": {"r²SCAN+rVV10": 4.51, "HSE06-D3(BJ)": 5.31}, "dipole_e_Å": -0.32, "other_bonds_since_the_reactants": "B116–B120 parted"}, {"state": "the path's end", "is": "a minimum", "energy_eV": -0.19, "lengths_Å": {"H105–H118": 0.84, "B116–O104": 1.35, "O104–H105": 3.07, "B116–H118": 3.32, "B120–H118": 1.35}, "bonded_neighbours_Å": {"O104": "B116 1.35, Si75 1.66", "H105": "H118 0.84, B120 1.41", "B116": "H119 1.20, H117 1.20, O104 1.35", "H118": "H105 0.84, B120 1.35", "B120": "H123 1.20, H121 1.20, H122 1.20, H118 1.35, H105 1.41"}, "bader_charges_e": {"O104": -1.64, "H105": 0.09, "B116": 2.11, "H118": -0.14, "B120": 1.83}, "gap_eV": {"r²SCAN+rVV10": 4.18, "HSE06-D3(BJ)": 5.14}, "dipole_e_Å": -0.26, "other_bonds_since_the_reactants": "H105–B120 formed, and B116–B120 and B116–H122 parted"}, {"state": "the surface after the step", "is": "a minimum", "lengths_Å": {"B116–O104": 1.35}, "bonded_neighbours_Å": {"O104": "B116 1.35, Si75 1.65", "B116": "H117 1.20, H119 1.20, O104 1.35", "B120": "H122 1.20, H123 1.21, H121 1.22, O111 1.65"}, "bader_charges_e": {"O104": -1.64, "B116": 2.11, "B120": 1.94}, "gap_eV": {"r²SCAN+rVV10": 4.39, "HSE06-D3(BJ)": 5.31}, "band_edges_from_the_vacuum_eV": {"r²SCAN+rVV10": {"highest_filled": -6.25, "lowest_empty": -1.86}, "HSE06-D3(BJ)": {"highest_filled": -6.9, "lowest_empty": -1.59}}, "dipole_e_Å": -0.53, "other_bonds_since_the_reactants": "O111–B120 formed, and B116–B120 and B116–H122 parted"}, {"state": "the leaving gas", "is": "a molecule of H₂", "lengths_Å": {"H105–H118": 0.74}, "bonded_neighbours_Å": {"H105": "H118 0.74", "H118": "H105 0.74"}, "bader_charges_e": {"H105": 0.0, "H118": 0.0}, "homo_lumo_gap_eV": {"r²SCAN+rVV10": 10.91, "HSE06-D3(BJ)": 11.48}}], "vibrations_at_its_top": {"method": "r²SCAN+rVV10, harmonic, with imaginary wavenumbers written as negative", "moving_atoms": "H9B2NO", "zero_point_energy_less_the_reactants_eV": 0.01, "wavenumbers_per_cm": [3595, 3501, 3080, 2604, 2547, 2538, 2501, 2437, 2370, 1580, 1418, 1328, 1196, 1180, 1167, 1155, 1107, 1051, 894, 875, 852, 793, 695, 686, 658, 635, 523, 417, 370, 322, 232, 212, 200, 183, 164, 115, 66, 52, -486]}, "positions_Å": {"saddle 1": "Si75 6.40 8.07 14.65; O104 7.37 8.26 16.02; H105 7.78 7.41 16.34; B116 7.64 9.62 16.96; H117 8.31 10.35 16.28; H118 8.83 8.61 17.48; H119 6.48 9.97 17.06; B120 8.59 9.15 18.54; H121 8.01 8.43 19.31; H122 7.86 10.13 18.33; H123 9.64 9.63 18.84", "the surface after the step": "Si75 6.43 8.10 14.69; O104 7.38 8.60 15.95; O111 2.91 4.10 16.61; B116 7.17 9.57 16.86; H117 8.12 9.98 17.47; H119 6.06 9.99 17.07; B120 3.93 4.77 17.72; H121 4.88 5.19 17.08; H122 3.28 5.64 18.25; H123 4.19 3.86 18.47"}, "notes_on_the_results": {"doubts": ["By intermediate 2, B116–B120 parted too. The energies include that.", "By the path's end, H105–B120 formed, and B116–H122 parted too. The energies include that.", "By the surface after the step, O111–B120 formed too. The energies include that.", "Another proposed path, which might be lower, came to nothing in DFT. It reacted in another way first."]}}, {"sort": "exchange of its H with the face's N–H", "equation": "N–H* + B₂H₆ → N–B₂H₅* + H₂", "reacting_bonds": {"where_the_path's_search_began": "at an NH₂ bonded to one Si, with the proton of a neighbour, an NH bonded to two Si", "bonds_to_form": ["H101–H117", "B116–N106"], "bonds_to_break": ["N81–H101", "B116–H117"], "pairs_that_the_search_drew_together": ["H108–N81"], "bonds_free_to_break_or_stay": ["N106–H108", "B116–H118"]}, "outcome": "4 saddles were found on the path. Another proposed path has a saddle 0.12 eV lower in r²SCAN+rVV10, but was passed over, as its product was poorer or its other stages higher or not found.", "doubts": ["Some of these results are doubtful; see the notes after them."], "values": [{"quantity": "barrier, from the bound molecule to the highest saddle", "eV": {"r²SCAN+rVV10": 1.37, "HSE06-D3(BJ)": 1.4, "optB88-vdW": 1.34, "rev-vdW-DF2": 1.27, "ωB97M-V": 1.52}, "agreement": "The slab's 5 methods with dispersion span 0.25 eV, or 18% of r²SCAN+rVV10's value."}, {"quantity": "energy of the highest saddle, from the reactants apart", "eV": {"r²SCAN+rVV10": 0.99, "HSE06-D3(BJ)": 0.99, "optB88-vdW": 0.89, "rev-vdW-DF2": 0.92, "ωB97M-V": 1.1}, "agreement": "The slab's 5 methods with dispersion agree on the sign, and span 0.21 eV, or 21% of r²SCAN+rVV10's value."}, {"quantity": "largest rise to a saddle on the path itself, between the two states that give it in r²SCAN+rVV10", "definition": "The energy of saddle 3 less that of intermediate 3. It's the path's largest rise from a minimum to a later saddle. It isn't that of the equation as written, since other bonds have changed too (in intermediate 3, B116–B120 parted).", "eV": {"r²SCAN+rVV10": 1.46, "HSE06-D3(BJ)": 1.51, "optB88-vdW": 1.43, "rev-vdW-DF2": 1.37, "ωB97M-V": 1.57}, "agreement": "The slab's 5 methods with dispersion span 0.20 eV, or 14% of r²SCAN+rVV10's value."}, {"quantity": "reaction energy with all the products on the surface, from the reactants apart", "eV": {"r²SCAN+rVV10": -0.72, "HSE06-D3(BJ)": -0.7, "optB88-vdW": -0.86, "rev-vdW-DF2": -0.76, "ωB97M-V": -0.7}, "agreement": "The slab's 5 methods with dispersion agree on the sign, and span 0.16 eV, or 22% of r²SCAN+rVV10's value."}, {"quantity": "reaction energy with the by-product in the gas, from the reactants apart", "eV": {"r²SCAN+rVV10": -0.66, "HSE06-D3(BJ)": -0.62, "optB88-vdW": -0.78, "rev-vdW-DF2": -0.69, "ωB97M-V": -0.61}, "agreement": "The slab's 5 methods with dispersion agree on the sign, and span 0.17 eV, or 26% of r²SCAN+rVV10's value."}, {"quantity": "desorption energy of the by-product, which includes the surface's relaxation afterwards, with no barrier searched for", "eV": {"r²SCAN+rVV10": 0.06, "HSE06-D3(BJ)": 0.09, "optB88-vdW": 0.09, "rev-vdW-DF2": 0.06, "ωB97M-V": 0.09}, "agreement": "The slab's 5 methods with dispersion agree on the sign, and span 0.03 eV, about a value near zero."}], "notes": ["Where two minima follow each other on the path, the saddle between them wasn't located. They can differ in conformation or in bonding."], "states": [{"state": "saddle 3", "is": "a saddle", "energy_eV": 0.99, "lengths_Å": {"H101–H117": 1.92, "B116–N106": 1.54, "N81–H101": 1.03, "B116–H117": 1.22, "H108–N81": 1.25, "N106–H108": 1.46, "B116–H118": 2.68}, "angles_deg": {"N81–H101–H117": 146, "B116–H117–H101": 97, "H117–B116–N106": 110, "H108–N106–B116": 99, "H118–B116–N106": 89}, "imaginary_wavenumber_per_cm": 1231, "bonded_neighbours_Å": {"N81": "H101 1.03, H108 1.25, Si63 1.80, Si82 1.82", "H101": "N81 1.03", "N106": "H107 1.02, B116 1.54, Si76 1.75", "H108": "N81 1.25", "B116": "H119 1.20, H117 1.22, H122 1.33, N106 1.54", "H117": "B116 1.22", "H118": "B120 1.20"}, "bader_charges_e": {"N81": -1.84, "H101": 0.4, "N106": -1.85, "H108": 0.51, "B116": 1.96, "H117": -0.63, "H118": -0.64}, "gap_eV": {"r²SCAN+rVV10": 4.45, "HSE06-D3(BJ)": 5.27}, "dipole_e_Å": -0.74, "other_bonds_since_the_reactants": "B116–B120 parted"}, {"state": "the path's end", "is": "a minimum", "energy_eV": -0.72, "lengths_Å": {"H101–H117": 0.74, "B116–N106": 1.43, "N81–H101": 3.65, "B116–H117": 3.51, "H108–N81": 1.01, "N106–H108": 3.45, "B116–H118": 1.38}, "bonded_neighbours_Å": {"N81": "H108 1.01, Si63 1.72, Si82 1.73", "H101": "H117 0.74", "N106": "H107 1.01, B116 1.43, Si76 1.71", "H108": "N81 1.01", "B116": "H119 1.19, H118 1.38, H122 1.39, N106 1.43, B120 1.78", "H117": "H101 0.74", "H118": "B120 1.28, B116 1.38"}, "bader_charges_e": {"N81": -2.01, "H101": -0.01, "N106": -1.97, "H108": 0.43, "B116": 2.04, "H117": 0.01, "H118": -0.67}, "gap_eV": {"r²SCAN+rVV10": 4.5, "HSE06-D3(BJ)": 5.3}, "dipole_e_Å": -0.32}, {"state": "the surface after the step", "is": "a minimum", "lengths_Å": {"B116–N106": 1.43, "H108–N81": 1.01, "N106–H108": 3.42, "B116–H118": 1.38}, "bonded_neighbours_Å": {"N81": "H108 1.01, Si63 1.72, Si82 1.73", "N106": "H107 1.01, B116 1.43, Si76 1.71", "H108": "N81 1.01", "B116": "H119 1.19, H118 1.38, H122 1.39, N106 1.43, B120 1.78", "H118": "B120 1.28, B116 1.38"}, "bader_charges_e": {"N81": -2.02, "N106": -1.97, "H108": 0.43, "B116": 2.04, "H118": -0.67}, "gap_eV": {"r²SCAN+rVV10": 4.5, "HSE06-D3(BJ)": 5.3}, "band_edges_from_the_vacuum_eV": {"r²SCAN+rVV10": {"highest_filled": -5.94, "lowest_empty": -1.44}, "HSE06-D3(BJ)": {"highest_filled": -6.59, "lowest_empty": -1.29}}, "dipole_e_Å": -0.33}], "notes_on_the_results": {"doubts": ["By intermediate 1, B116–B120 and B116–H122 parted too. The energies include that."]}}], "rates": {"about": "Rates are by transition-state theory, from each named method's energies on r²SCAN+rVV10's structures, with a value for each temperature. The spread is the range of the methods' logarithms. rev-vdW-DF2 and optB88-vdW are close kin, so their agreement shows little. Gases are ideal, with their translation, rigid rotation, symmetry number and spin. Calculated vibrations are r²SCAN+rVV10's harmonic ones, of the whole molecule and of the surface's light atoms that it engages. A small imaginary one counts as real, and any under 50 cm⁻¹ is raised to that. Estimated vibrations come from a rule of ours, which turns a gas's rigid motions into soft vibrations and is fitted to calculated ones, so their prefactors are only typical ones. On 919 calculated states, most of them outside that fit, it misses the free energy's thermal part by 12% on average (about 13-fold in a rate at 280 °C), and by far more with bulky ligands, so it's shifted to match a like calculated state where there is one. Every site is taken to cover 0.2 nm², to match the calculated one, to ignore its neighbours and to trap each molecule that strikes it while it's empty. Desorption follows from that by detailed balance. “At once” marks a constant over kT/h, about 10¹³ s⁻¹, where this theory fails and no spread is given. A reaction's rate is how fast an unreacted site is converted for good, if that were its only reaction. A product can fall back until its by-product leaves, or until a further step uses it up, which is assumed to take a second. Only the time that a site spends unreacted is counted, so a rate can exceed that step's. The rate includes the wait for a molecule, so it can't exceed the collisions, and methods that all reach that limit may still differ on the barrier. Tunnelling, other conformers and a weakly bound molecule's free gliding are left out, so the spread isn't the whole error. These are single steps on an ideal face, and not rates of growth.", "celsius": [150, 250, 350, 450], "gas_pressure_Pa": 10, "log10_collisions_with_a_site_per_second": [4.7, 4.6, 4.6, 4.6], "the_whole_molecule": {"vibrations": "calculated", "entropy_of_adsorption_J_per_mol_K_at_250_C_and_1_bar": -123, "desorption": {"log10_prefactor_per_second_at_250_C": 14.9, "arrhenius_activation_energy_eV_at_250_C": {"r²SCAN+rVV10": 0.27, "rev-vdW-DF2": 0.23, "optB88-vdW": 0.34, "HSE06-D3(BJ)": 0.3, "ωB97M-V": 0.31}, "log10_rate_constant_per_second": {"r²SCAN+rVV10": [11.6, 12.3, 12.7, 12.9], "rev-vdW-DF2": [12.1, 12.6, 13.0, "at once"], "optB88-vdW": [10.8, 11.6, 12.1, 12.5], "HSE06-D3(BJ)": [11.2, 12.0, 12.4, 12.7], "ωB97M-V": [11.2, 11.9, 12.4, 12.7], "spread": [1.3, 1.0, 0.9, null]}}, "log10_share_of_sites_taken_if_it_did_not_react": {"r²SCAN+rVV10": [-6.9, -7.6, -8.1, -8.4], "rev-vdW-DF2": [-7.4, -8.0, -8.4, -8.6], "optB88-vdW": [-6.1, -7.0, -7.5, -7.9], "HSE06-D3(BJ)": [-6.6, -7.3, -7.8, -8.1], "ωB97M-V": [-6.5, -7.3, -7.8, -8.1], "spread": [1.3, 1.0, 0.9, 0.7]}}, "reactions": [{"equation": "O–H* + B₂H₆ → O–BH₂* + BH₃* + H₂, with further changes of bonds", "vibrations": "calculated", "over_its_transition_state_from_the_bound_molecule": {"log10_prefactor_per_second_at_250_C": 11.5, "arrhenius_activation_energy_eV_at_250_C": {"r²SCAN+rVV10": 0.79, "rev-vdW-DF2": 0.75, "optB88-vdW": 0.8, "HSE06-D3(BJ)": 0.81, "ωB97M-V": 0.9}, "log10_rate_constant_per_second": {"r²SCAN+rVV10": [2.0, 3.9, 5.1, 6.0], "rev-vdW-DF2": [2.6, 4.3, 5.5, 6.3], "optB88-vdW": [1.9, 3.8, 5.0, 5.9], "HSE06-D3(BJ)": [1.8, 3.6, 4.9, 5.8], "ωB97M-V": [0.7, 2.8, 4.2, 5.2], "spread": [1.9, 1.5, 1.3, 1.1]}}, "log10_reverse_rate_constant_per_second": {"r²SCAN+rVV10": [3.1, 4.7, 5.8, 6.6], "rev-vdW-DF2": [3.1, 4.7, 5.8, 6.6], "optB88-vdW": [1.7, 3.6, 4.8, 5.8], "HSE06-D3(BJ)": [3.7, 5.2, 6.2, 6.9], "ωB97M-V": [1.7, 3.6, 4.8, 5.8], "spread": [2.0, 1.6, 1.4, 1.1]}, "log10_chance_that_a_colliding_molecule_reacts_before_it_leaves": {"r²SCAN+rVV10": [-9.6, -8.4, -7.6, -7.0], "rev-vdW-DF2": [-9.5, -8.3, -7.5, -6.9], "optB88-vdW": [-8.9, -7.9, -7.1, -6.6], "HSE06-D3(BJ)": [-9.5, -8.3, -7.5, -6.9], "ωB97M-V": [-10.5, -9.1, -8.2, -7.5], "spread": [1.6, 1.2, 1.1, 0.9]}, "log10_rate_per_site_per_second_if_it_were_the_only_reaction": {"r²SCAN+rVV10": [-4.9, -3.8, -3.0, -2.4], "rev-vdW-DF2": [-4.8, -3.7, -2.9, -2.3], "optB88-vdW": [-4.2, -3.2, -2.5, -2.0], "HSE06-D3(BJ)": [-4.8, -3.7, -2.9, -2.3], "ωB97M-V": [-5.8, -4.5, -3.6, -2.9], "spread": [1.6, 1.3, 1.1, 0.9]}}, {"equation": "N–H* + B₂H₆ → N–B₂H₅* + H₂", "vibrations": "calculated and estimated", "over_its_transition_state_from_the_bound_molecule": {"log10_prefactor_per_second_at_250_C": 11.5, "log10_rate_constant_per_second": {"r²SCAN+rVV10": [-2.9, -0.2, 1.7, 3.0], "rev-vdW-DF2": [-1.8, 0.8, 2.5, 3.7], "optB88-vdW": [-2.6, 0.1, 1.9, 3.3], "HSE06-D3(BJ)": [-3.3, -0.5, 1.4, 2.8], "ωB97M-V": [-4.7, -1.6, 0.5, 2.0], "spread": [2.9, 2.4, 2.0, 1.7]}}, "log10_rate_per_site_per_second_if_it_were_the_only_reaction": {"r²SCAN+rVV10": [-9.9, -7.8, -6.4, -5.3], "rev-vdW-DF2": [-9.1, -7.2, -5.9, -4.9], "optB88-vdW": [-8.7, -6.9, -5.6, -4.6], "HSE06-D3(BJ)": [-9.9, -7.8, -6.4, -5.3], "ωB97M-V": [-11.3, -8.9, -7.3, -6.1], "spread": [2.6, 2.0, 1.7, 1.5]}}]}, "run_times": ["placing of the adsorbate's starts, by geometry alone: 3 s on 4 vCPUs (AMD EPYC).", "relaxations with a learned potential, and not DFT, 2 runs (123 atoms): 2 to 35 s each on one shared H100.", "anneals by molecular dynamics, and relaxations with a learned potential, and not DFT, 3 runs (121 to 123 atoms): 31 to 74 s each on one shared H100.", "search for poses with the learned potential PET-MAD-S 1.6.0 and D3 (123 atoms): 1,572 s on 16 vCPUs (AMD EPYC).", "r²SCAN+rVV10 relaxation, with the learned potential PET-MAD choosing the steps, 12 runs (115 to 123 atoms): 38 to 249 s each on 16 vCPUs (AMD EPYC, Intel Xeon).", "r²SCAN+rVV10 single point, with a search for lower electronic states, 23 runs (115 to 123 atoms): 38 to 191 s each on 16 vCPUs (AMD EPYC, Intel Xeon).", "r²SCAN+rVV10 relaxation of a molecule in the DFT code, with the learned potential PET-MAD choosing the steps, 3 runs (2 to 8 atoms): 20 to 41 s each on 8 vCPUs (Intel Xeon).", "r²SCAN+rVV10 single point of a molecule in the DFT code, with a search for lower electronic states, 3 runs (2 to 8 atoms): 33 to 54 s each on 8 vCPUs (AMD EPYC, Intel Xeon).", "search for the step's paths with the learned potential PET-MAD and D3(BJ), 2 runs (123 atoms): 5,384 to 8,387 s each on 16 vCPUs (AMD EPYC).", "first guesses at the step's saddles with the learned potential PET-MAD and D3(BJ), 2 runs (123 atoms): 476 to 483 s each on 16 vCPUs (AMD EPYC).", "searches for saddles and their ends with a learned potential, and not DFT, 6 runs (123 atoms): 16 to 681 s each on one shared H100.", "turning groups about their bonds, with no energies, 2 runs: 3 s each on 4 vCPUs (AMD EPYC).", "checks of the proposed structures with the learned potential PET-MAD and D3(BJ), 2 runs (123 atoms): 297 to 338 s each on 8 vCPUs (AMD EPYC).", "r²SCAN+rVV10 search for saddles and their ends in the DFT code, with the learned potential PET-MAD choosing the steps, 2 runs (123 atoms): 1,294 to 3,029 s each on 32 vCPUs (AMD EPYC).", "rev-vdW-DF2 single point of a molecule in the DFT code, with a search for lower electronic states, 3 runs (2 to 8 atoms): 15 to 43 s each on 8 vCPUs (AMD EPYC, Intel Xeon).", "optB88-vdW single point of a molecule in the DFT code, with a search for lower electronic states, 3 runs (2 to 8 atoms): 16 to 44 s each on 8 vCPUs (AMD EPYC, Intel Xeon).", "HSE06-D3(BJ) single point of a molecule in the DFT code, with a search for lower electronic states, 3 runs (2 to 8 atoms): 19 to 41 s each on 8 vCPUs (AMD EPYC, Intel Xeon).", "ωB97M-V single point of a molecule in the DFT code, with a search for lower electronic states, 3 runs (2 to 8 atoms): 47 to 121 s each on 8 vCPUs (AMD EPYC, Intel Xeon).", "rev-vdW-DF2 single point, with a search for lower electronic states, 2 runs (115 to 123 atoms): 25 to 104 s each on 16 vCPUs (AMD EPYC, Intel Xeon).", "optB88-vdW single point, with a search for lower electronic states, 2 runs (115 to 123 atoms): 29 to 55 s each on 16 vCPUs (AMD EPYC, Intel Xeon).", "HSE06-D3(BJ) single point, with a search for lower electronic states (115 atoms): 16 s on one H200.", "ωB97M-V single point, with a search for lower electronic states (115 atoms): 33 s on one H200.", "rev-vdW-DF2 single points on 5 structures in the DFT code, with a search for lower electronic states (123 atoms): 289 s on 16 vCPUs (AMD EPYC).", "optB88-vdW single points on 5 structures in the DFT code, with a search for lower electronic states (123 atoms): 165 s on 16 vCPUs (AMD EPYC).", "HSE06-D3(BJ) single points on 5 structures in the DFT code, with a search for lower electronic states (123 atoms): 1,356 s on 16 vCPUs (Intel Xeon).", "ωB97M-V single points on 5 structures in the DFT code, with a search for lower electronic states (123 atoms): 5,617 s on 16 vCPUs (Intel Xeon).", "r²SCAN+rVV10 search for saddles and their ends in the DFT code, with the learned potential PET-MAD choosing the steps, 2 runs (123 atoms): 631 to 1,998 s each on 16 vCPUs (Intel Xeon).", "rev-vdW-DF2 single points on 9 structures in the DFT code, with a search for lower electronic states (123 atoms): 512 s on 16 vCPUs (Intel Xeon).", "optB88-vdW single points on 9 structures in the DFT code, with a search for lower electronic states (123 atoms): 687 s on 16 vCPUs (Intel Xeon).", "HSE06-D3(BJ) single points on 9 structures in the DFT code, with a search for lower electronic states (123 atoms): 1,323 s on 16 vCPUs (AMD EPYC).", "ωB97M-V single points on 9 structures in the DFT code, with a search for lower electronic states (123 atoms): 5,416 s on 16 vCPUs (AMD EPYC).", "r²SCAN+rVV10 force constants by finite differences in the DFT code, 6 runs (115 to 123 atoms): 201 to 1,287 s each on 16 vCPUs (AMD EPYC, Intel Xeon).", "r²SCAN+rVV10 force constants by finite differences in the DFT code, 2 runs (2 to 8 atoms): 104 to 298 s each on 8 vCPUs (Intel Xeon).", "HSE06-D3(BJ) single point, with a search for lower electronic states (123 atoms): 359 s on 16 vCPUs (Intel Xeon).", "ωB97M-V single point, with a search for lower electronic states (123 atoms): 800 s on 16 vCPUs (Intel Xeon)."]}